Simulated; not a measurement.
{"formula": "NaAlSi3O8", "space_group": "P-1", "property": "Seebeck coefficient against doping and temperature", "of": {"carriers": "holes"}, "method": {"name": "Boltzmann equation at a constant relaxation time, on r²SCAN's bands with spin–orbit coupling", "program": "The DFT code and BoltzTraP2 26.3.1", "known_error": "In our only tests with gaps over 1 eV in r²SCAN, on three oxides and TiCoSb, whose gaps reach 2.2 eV, it fell short of all 14 measured coefficients, typically by a third."}, "notes": ["BoltzTraP2 interpolated the bands from 154 k-points that symmetry leaves distinct, and misses further points near the edges by about 1 meV.", "Each mass is that of one parabolic band with as many holes and the same conductivity or Seebeck coefficient.", "The values without an axis are for grains of all orientations side by side. In so low a symmetry the axes are the conductivity's principal ones, which are found anew at each doping and temperature.", "While one sign of carrier conducts, the coefficient depends on how the relaxation time changes with energy, and not on its length. The second set of values has scattering in proportion to the density of states, which in doped crystals missed measurements by more, nearly always falling short, and sometimes had the wrong sign.", "Doping only moves the Fermi level in the static crystal's bands, which is crude at 10²¹ per cm³. Phonon drag and polarons are left out, and whether the crystal can be so doped or so heated isn't calculated.", "The remaining notes are on the crystal's structure and ground state.", "The gap in r²SCAN is typically 20 to 30% too narrow, by our tests."], "caution": "Some of these results are doubtful; see the notes after them.", "values": {"net_doping_per_cm3": [1e+18, 1e+19, 1e+20, 1e+21], "seebeck_coefficient_microvolt_per_K": {"300 K": [734, 535, 338, 146], "600 K": [789, 591, 392, 193], "900 K": [813, 615, 416, 216]}, "seebeck_coefficient_with_scattering_by_density_of_states_microvolt_per_K": {"300 K": [691, 492, 296, 114], "600 K": [774, 576, 378, 187], "900 K": [816, 618, 420, 224]}, "seebeck_coefficient_by_axis_microvolt_per_K": {"best conducting": {"300 K": [737, 539, 341, 148], "600 K": [788, 589, 391, 191], "900 K": [808, 609, 410, 209]}, "second": {"300 K": [721, 523, 326, 138], "600 K": [797, 599, 401, 208], "900 K": [836, 637, 439, 242]}, "third": {"300 K": [734, 535, 337, 143], "600 K": [784, 585, 386, 183], "900 K": [806, 607, 408, 206]}}, "conductivity_over_relaxation_time_1e18_per_ohm_m_s": {"300 K": [0.0044, 0.044, 0.43, 3.9], "600 K": [0.003, 0.03, 0.3, 2.7], "900 K": [0.0023, 0.023, 0.23, 2.1]}, "conductivity_over_relaxation_time_by_axis_1e18_per_ohm_m_s": {"best conducting": {"300 K": [0.0093, 0.093, 0.92, 8.4], "600 K": [0.0065, 0.065, 0.65, 5.9], "900 K": [0.0049, 0.048, 0.48, 4.5]}, "second": {"300 K": [0.0026, 0.026, 0.26, 2.2], "600 K": [0.0018, 0.018, 0.18, 1.6], "900 K": [0.0014, 0.014, 0.14, 1.4]}, "third": {"300 K": [0.0011, 0.011, 0.11, 0.95], "600 K": [0.00079, 0.0079, 0.078, 0.69], "900 K": [0.00058, 0.0058, 0.057, 0.51]}}, "fermi_level_below_the_valence_band_top_eV": {"300 K": [-0.16, -0.1, -0.04, 0.03], "600 K": [-0.38, -0.26, -0.14, -0.01], "900 K": [-0.62, -0.44, -0.26, -0.07]}, "conductivity_mass_in_electron_masses": {"300 K": [6.5, 6.5, 6.5, 7.3], "600 K": [9.3, 9.3, 9.4, 10], "900 K": [12, 12, 12, 13]}, "seebeck_mass_in_electron_masses": {"300 K": [6.4, 6.4, 6.4, 5.9], "600 K": [4.9, 4.9, 4.9, 4.5], "900 K": [4.0, 4.0, 3.9, 3.7]}, "highest_power_factor_over_relaxation_time_1e10_W_per_m_K2_s": {"300 K": 8.5, "600 K": 10, "900 K": 9.9}, "doping_at_that_power_factor_per_cm3": {"300 K": 7e+20, "600 K": 1e+21, "900 K": 1e+21}, "seebeck_coefficient_at_that_power_factor_microvolt_per_K": {"300 K": 180, "600 K": 193, "900 K": 216}, "gap_of_these_bands_eV": 5.73}, "structure": {"cell": {"a": 7.174, "b": 7.429, "c": 7.714, "alpha": 115.16, "beta": 107.47, "gamma": 100.48}, "sites": [["Na", "2i", 0.1448, 0.2747, 0.2521], ["Al", "2i", 0.2077, 0.842, 0.1764], ["Si", "2i", 0.237, 0.1823, 0.8252], ["Si", "2i", 0.3123, 0.5807, 0.7996], ["Si", "2i", 0.3595, 0.7965, 0.5599], ["O", "2i", 0.0338, 0.1225, 0.8656], ["O", "2i", 0.1898, 0.7063, 0.9198], ["O", "2i", 0.2245, 0.3288, 0.7176], ["O", "2i", 0.2599, 0.9683, 0.6704], ["O", "2i", 0.2679, 0.7081, 0.3108], ["O", "2i", 0.278, 0.5902, 0.5848], ["O", "2i", 0.3892, 0.1025, 0.3198], ["O", "2i", 0.4376, 0.317, 0.0538]], "relaxed_in": "r²SCAN", "starting_structure": "a measured one from the Crystallography Open Database"}, "ground_state": {"method": "r²SCAN", "program": "dft", "energy_above_hull_meV_per_atom": 0, "magnetic_order": "none"}, "notes_on_the_results": {"notes": ["The holes are so heavy that they may hop rather than move in bands, which the calculation assumes.", "The bands have a gap of 5.73 eV, against a gap of 5.73 eV without spin–orbit coupling.", "Within 0.3 eV of their top, the valence bands have maxima at the zone-boundary point k = (0.5, 0, −0.5) (one valley) and at Γ (one valley, 0.09 eV lower). Here k is in the reciprocal axes of the conventional cell. Valleys with a barrier of under 15 meV between them count as one.", "The highest power factor is sought among the dopings of 10¹⁷ to 10²¹ per cm³ that give the coefficient the carriers' own sign, and leave the Fermi level within 0.5 eV of the gap. At 600 and 900 K it is still rising at one of those limits."]}, "run_times": {"this_property": ["r²SCAN+SOC single point with band energies, 3 runs (26 atoms, 36 k-points): from 19 s (bands at 7 k-points) to 63 s (bands at 111 k-points) on 16 vCPUs (AMD EPYC), summing to 2.2 min.", "BoltzTraP2, band interpolation and Boltzmann transport (26 atoms, 13 bands, 154 irreducible k-points): 7 s on 4 vCPUs (Intel Xeon).", "BoltzTraP2, band interpolation and search for valleys (26 atoms, 13 bands, 154 irreducible k-points): 3 s on 4 vCPUs (Intel Xeon).", "Together these used 36 vCPU-minutes."]}}